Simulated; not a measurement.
{"series": "Responses to fields and strains: AlN with 4 Ca on cation sites and 4 X on cation sites, in a cell of 48 formula units, as a film at +3% strain", "what_changes": "the element X", "about": "These values are gathered from the members' own records, and the series may have further members that aren't given here. A pair of members is compared in the methods that have both. The methods disagree on it if two put it in opposite orders, each by more than any stated margin, and it's otherwise too close to tell if one is within that margin. Signs are counted likewise. A percentage is null where the mean size is within the margin. Agreement between methods doesn't show that they're right.", "quantities": [{"quantity": "the wurtzite phase's static permittivity along c", "methods_and_checks": ["DFT, for one domain at 0 K, from structures that the learned potential PET-MAD proposed. Each functional has its own relaxations. Against measurements, the static permittivity of stress-free cells in r²SCAN+rVV10 had errors of −35 to +15% (9 values) in AlN and its alloys."], "members": [{"member": "Ti", "r²SCAN+rVV10": 12.28, "r²SCAN": 12.28, "PBEsol": 13.41, "LDA": 13.14}, {"member": "Zr", "r²SCAN+rVV10": 12.38, "r²SCAN": 12.36, "PBEsol": 13.52, "LDA": 13.25}, {"member": "Hf", "r²SCAN+rVV10": 12.03, "r²SCAN": 12.01, "PBEsol": 13.12, "LDA": 12.86}, {"member": "Si", "r²SCAN+rVV10": 10.47, "r²SCAN": 10.5, "PBEsol": 11.3, "LDA": 11.02}], "agreement": {"margin": 0.05, "all methods": {"on_each_member's_sign": {"agree": 4, "disagree": 0}, "on_each_pair's_order": {"agree": 6, "disagree": 0}}, "r²SCAN against r²SCAN+rVV10": {"on_each_member's_sign": {"agree": 4, "disagree": 0}, "on_each_pair's_order": {"agree": 6, "disagree": 0}, "mean_difference": -0.0025, "mean_absolute_difference_as_percent_of_the_mean_size": 0.1, "mean_absolute_difference_in_changes_between_members_as_percent_of_their_mean_size": 2.8}, "PBEsol against r²SCAN+rVV10": {"on_each_member's_sign": {"agree": 4, "disagree": 0}, "on_each_pair's_order": {"agree": 6, "disagree": 0}, "mean_difference": 1.05, "mean_absolute_difference_as_percent_of_the_mean_size": 8.9, "mean_absolute_difference_in_changes_between_members_as_percent_of_their_mean_size": 16.2}, "LDA against r²SCAN+rVV10": {"on_each_member's_sign": {"agree": 4, "disagree": 0}, "on_each_pair's_order": {"agree": 6, "disagree": 0}, "mean_difference": 0.777, "mean_absolute_difference_as_percent_of_the_mean_size": 6.6, "mean_absolute_difference_in_changes_between_members_as_percent_of_their_mean_size": 16.6}}}, {"quantity": "the wurtzite phase's e33, in C/m²", "methods_and_checks": ["DFT, for one domain at 0 K, from structures that the learned potential PET-MAD proposed. Each functional has its own relaxations. Against measurements, the constants e of stress-free cells in r²SCAN+rVV10 had errors of −13 to +24% (14 values) in AlN and its alloys."], "members": [{"member": "Ti", "r²SCAN+rVV10": 2.47, "r²SCAN": 2.4, "PBEsol": 2.67, "LDA": 2.79}, {"member": "Zr", "r²SCAN+rVV10": 2.5, "r²SCAN": 2.42, "PBEsol": 2.72, "LDA": 2.83}, {"member": "Hf", "r²SCAN+rVV10": 2.52, "r²SCAN": 2.44, "PBEsol": 2.72, "LDA": 2.83}, {"member": "Si", "r²SCAN+rVV10": 2.11, "r²SCAN": 2.06, "PBEsol": 2.24, "LDA": 2.31}], "agreement": {"margin": 0.015, "all methods": {"on_each_member's_sign": {"agree": 4, "disagree": 0}, "on_each_pair's_order": {"agree": 5, "disagree": 0, "too_close_to_tell": 1}}, "r²SCAN against r²SCAN+rVV10": {"on_each_member's_sign": {"agree": 4, "disagree": 0}, "on_each_pair's_order": {"agree": 6, "disagree": 0}, "mean_difference": -0.07, "mean_absolute_difference_as_percent_of_the_mean_size": 2.9, "mean_absolute_difference_in_changes_between_members_as_percent_of_their_mean_size": 7.9}, "PBEsol against r²SCAN+rVV10": {"on_each_member's_sign": {"agree": 4, "disagree": 0}, "on_each_pair's_order": {"agree": 5, "disagree": 0, "too_close_to_tell": 1}, "mean_difference": 0.188, "mean_absolute_difference_as_percent_of_the_mean_size": 7.8, "mean_absolute_difference_in_changes_between_members_as_percent_of_their_mean_size": 21.4}, "LDA against r²SCAN+rVV10": {"on_each_member's_sign": {"agree": 4, "disagree": 0}, "on_each_pair's_order": {"agree": 5, "disagree": 0, "too_close_to_tell": 1}, "mean_difference": 0.29, "mean_absolute_difference_as_percent_of_the_mean_size": 12.1, "mean_absolute_difference_in_changes_between_members_as_percent_of_their_mean_size": 31.7}}}, {"quantity": "the wurtzite phase's d33 with its plane clamped, in pm/V", "methods_and_checks": ["DFT, for one domain at 0 K, from structures that the learned potential PET-MAD proposed. Each functional has its own relaxations. Against measurements, the constants d of stress-free cells in r²SCAN+rVV10 had errors of −22 to +28% (9 values) in AlN and its alloys."], "members": [{"member": "Ti", "r²SCAN+rVV10": 11.22, "r²SCAN": 10.76, "PBEsol": 13.85, "LDA": 14.11}, {"member": "Zr", "r²SCAN+rVV10": 11.37, "r²SCAN": 10.93, "PBEsol": 14.12, "LDA": 14.22}, {"member": "Hf", "r²SCAN+rVV10": 11.54, "r²SCAN": 11.09, "PBEsol": 14.2, "LDA": 14.33}, {"member": "Si", "r²SCAN+rVV10": 8.08, "r²SCAN": 7.89, "PBEsol": 9.51, "LDA": 9.43}], "agreement": {"margin": 0.05, "all methods": {"on_each_member's_sign": {"agree": 4, "disagree": 0}, "on_each_pair's_order": {"agree": 6, "disagree": 0}}, "r²SCAN against r²SCAN+rVV10": {"on_each_member's_sign": {"agree": 4, "disagree": 0}, "on_each_pair's_order": {"agree": 6, "disagree": 0}, "mean_difference": -0.385, "mean_absolute_difference_as_percent_of_the_mean_size": 3.6, "mean_absolute_difference_in_changes_between_members_as_percent_of_their_mean_size": 7.8}, "PBEsol against r²SCAN+rVV10": {"on_each_member's_sign": {"agree": 4, "disagree": 0}, "on_each_pair's_order": {"agree": 6, "disagree": 0}, "mean_difference": 2.37, "mean_absolute_difference_as_percent_of_the_mean_size": 22.4, "mean_absolute_difference_in_changes_between_members_as_percent_of_their_mean_size": 37.9}, "LDA against r²SCAN+rVV10": {"on_each_member's_sign": {"agree": 4, "disagree": 0}, "on_each_pair's_order": {"agree": 6, "disagree": 0}, "mean_difference": 2.47, "mean_absolute_difference_as_percent_of_the_mean_size": 23.4, "mean_absolute_difference_in_changes_between_members_as_percent_of_their_mean_size": 44.4}}}, {"quantity": "the wurtzite phase's thickness coupling kt², in %", "methods_and_checks": ["DFT, for one domain at 0 K, from structures that the learned potential PET-MAD proposed. Each functional has its own relaxations. Against measurements, the coupling of stress-free cells in r²SCAN+rVV10 had errors of −4 to +94% (7 values) in AlN and its alloys."], "members": [{"member": "Ti", "r²SCAN+rVV10": 20.3, "r²SCAN": 19.2, "PBEsol": 23.8, "LDA": 25.3}, {"member": "Zr", "r²SCAN+rVV10": 20.6, "r²SCAN": 19.5, "PBEsol": 24.3, "LDA": 25.5}, {"member": "Hf", "r²SCAN+rVV10": 21.5, "r²SCAN": 20.3, "PBEsol": 24.9, "LDA": 26.3}, {"member": "Si", "r²SCAN+rVV10": 15.5, "r²SCAN": 14.9, "PBEsol": 17.5, "LDA": 18.3}], "agreement": {"margin": 0.15, "all methods": {"on_each_member's_sign": {"agree": 4, "disagree": 0}, "on_each_pair's_order": {"agree": 6, "disagree": 0}}, "r²SCAN against r²SCAN+rVV10": {"on_each_member's_sign": {"agree": 4, "disagree": 0}, "on_each_pair's_order": {"agree": 6, "disagree": 0}, "mean_difference": -1.0, "mean_absolute_difference_as_percent_of_the_mean_size": 5.1, "mean_absolute_difference_in_changes_between_members_as_percent_of_their_mean_size": 9.8}, "PBEsol against r²SCAN+rVV10": {"on_each_member's_sign": {"agree": 4, "disagree": 0}, "on_each_pair's_order": {"agree": 6, "disagree": 0}, "mean_difference": 3.15, "mean_absolute_difference_as_percent_of_the_mean_size": 16.2, "mean_absolute_difference_in_changes_between_members_as_percent_of_their_mean_size": 28.4}, "LDA against r²SCAN+rVV10": {"on_each_member's_sign": {"agree": 4, "disagree": 0}, "on_each_pair's_order": {"agree": 6, "disagree": 0}, "mean_difference": 4.38, "mean_absolute_difference_as_percent_of_the_mean_size": 22.5, "mean_absolute_difference_in_changes_between_members_as_percent_of_their_mean_size": 36.6}}}, {"quantity": "the wurtzite phase's C33, in GPa", "methods_and_checks": ["DFT, for one domain at 0 K, from structures that the learned potential PET-MAD proposed. Each functional has its own relaxations. Against measurements, the stiffness of stress-free cells in r²SCAN+rVV10 had errors of −16 to +14% (19 values) in AlN and its alloys."], "members": [{"member": "Ti", "r²SCAN+rVV10": 220.0, "r²SCAN": 223.0, "PBEsol": 193.0, "LDA": 198.0}, {"member": "Zr", "r²SCAN+rVV10": 220.0, "r²SCAN": 222.0, "PBEsol": 193.0, "LDA": 199.0}, {"member": "Hf", "r²SCAN+rVV10": 218.0, "r²SCAN": 220.0, "PBEsol": 191.0, "LDA": 198.0}, {"member": "Si", "r²SCAN+rVV10": 261.0, "r²SCAN": 262.0, "PBEsol": 235.0, "LDA": 245.0}], "agreement": {"margin": 1.5, "all methods": {"on_each_member's_sign": {"agree": 4, "disagree": 0}, "on_each_pair's_order": {"agree": 3, "disagree": 0, "too_close_to_tell": 3}}, "r²SCAN against r²SCAN+rVV10": {"on_each_member's_sign": {"agree": 4, "disagree": 0}, "on_each_pair's_order": {"agree": 5, "disagree": 0, "too_close_to_tell": 1}, "mean_difference": 2.0, "mean_absolute_difference_as_percent_of_the_mean_size": 0.9, "mean_absolute_difference_in_changes_between_members_as_percent_of_their_mean_size": 4.7}, "PBEsol against r²SCAN+rVV10": {"on_each_member's_sign": {"agree": 4, "disagree": 0}, "on_each_pair's_order": {"agree": 5, "disagree": 0, "too_close_to_tell": 1}, "mean_difference": -26.8, "mean_absolute_difference_as_percent_of_the_mean_size": 11.6, "mean_absolute_difference_in_changes_between_members_as_percent_of_their_mean_size": 2.3}, "LDA against r²SCAN+rVV10": {"on_each_member's_sign": {"agree": 4, "disagree": 0}, "on_each_pair's_order": {"agree": 3, "disagree": 0, "too_close_to_tell": 3}, "mean_difference": -19.8, "mean_absolute_difference_as_percent_of_the_mean_size": 8.6, "mean_absolute_difference_in_changes_between_members_as_percent_of_their_mean_size": 14.7}}}]}